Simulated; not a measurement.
{"series": "Capture at the (+4/+3) level of P on an anion's site, in several hosts", "what_changes": "the host", "about": "These values are gathered from the members' own records, and the series may have further members that aren't given here. A pair of members is compared in the methods that have both. The methods disagree on it if two put it in opposite orders, each by more than any stated margin, and it's otherwise too close to tell if one is within that margin. Signs are counted likewise. A percentage is null where the mean size is within the margin. Agreement between methods doesn't show that they're right.", "quantities": [{"quantity": "the level above the valence band, in eV", "methods_and_checks": ["DFT, in supercells of 120 to 224 sites, with the screened hybrid HSE06, r²SCAN with 1/ε∞ of exact exchange (DD-r²SCAN), the middle-range hybrid HISS and plain r²SCAN. Each has its own band edges and its own curves, along the line between the two charges' minima. A small v is a vacancy. HSE06's levels passed their lab check, missing 55 measured ones, mostly in Si, Ge and GaN, by 0.13 eV on average (10% of the gap), while HISS's and r²SCAN's failed it. HSE06's differences within a host missed by 0.14 eV, nearly their own mean size, its only three in oxides were about 0.4 eV too shallow, and no gate oxide or silicon nitride was checked."], "members": [{"member": "P_O in wurtzite ZnO", "note": "+4 is never the stable charge. Its own record has further notes. In P_O(+4), P has left its site. In P_O(+3), P has left its site. It's outside the gap in r²SCAN.", "HSE06": 0.84, "DD-r²SCAN": 1.37, "HISS": 1.34, "r²SCAN": -0.08}, {"member": "P_O in bixbyite In₂O₃", "note": "+4 is never the stable charge. Its own record has further notes. In P_O(+4), P has left its site. In P_O(+3), P has left its site.", "HSE06": 1.38, "DD-r²SCAN": 1.91, "HISS": 1.93}, {"member": "P_O in rutile SnO₂", "note": "+4 is never the stable charge. Its own record has further notes. In P_O(+4), P has left its site. In P_O(+3), P has left its site.", "HSE06": 2.45, "DD-r²SCAN": 3.15, "HISS": 3.22}, {"member": "P_O in crystalline InGaZnO₄, with Ga and Zn ordered in rows", "note": "It lies on site 4 of O's 4 kinds (3 In and 1 Zn at a mean 2.12 Å in the crystal). +4 is never the stable charge. +3 is never the stable charge. Its own record has further notes. In P_O(+4), P has left its site. In P_O(+3), P has left its site.", "HSE06": 1.86, "DD-r²SCAN": 2.54, "HISS": 2.57, "r²SCAN": 0.89}, {"member": "P_O in β-Ga₂O₃", "note": "It lies on site 2 of O's 3 kinds (4 Ga at a mean 2.01 Å in the crystal). +4 is never the stable charge. Its own record has further notes. In P_O(+4), P has left its site. In P_O(+3), P has left its site.", "HSE06": 1.58, "DD-r²SCAN": 2.31, "r²SCAN": 0.74}, {"member": "P_N in wurtzite AlN", "note": "Its own record has further notes. In P_N(+4), P has left its site. It's outside the gap in r²SCAN. The search for starts, in HSE06 or r²SCAN, met a state well under its own lowest P_N(+4), at this charge or another, in which the host had rearranged further or another defect had formed. That state wasn't taken as a start.", "HSE06": 0.09, "DD-r²SCAN": 0.45, "HISS": 0.54, "r²SCAN": -0.74}, {"member": "P_O in monoclinic HfO₂", "note": "It lies on site 1 of O's 2 kinds (4 Hf at a mean 2.20 Å in the crystal). +4 is never the stable charge. Its own record has further notes. In P_O(+4), P has left its site. In P_O(+3), P has left its site.", "HSE06": 1.71, "DD-r²SCAN": 2.19, "HISS": 2.24, "r²SCAN": 1.03}, {"member": "P_O in rock-salt MgO", "note": "+4 is never the stable charge. Its own record has further notes. In P_O(+4), P has left its site. In P_O(+3), P has left its site.", "HSE06": 1.24, "DD-r²SCAN": 2.37, "HISS": 1.83, "r²SCAN": 0.51}, {"member": "P_O in α-Al₂O₃", "note": "Its own record has further notes. In P_O(+4), P has left its site. In P_O(+3), P has left its site.", "HSE06": 2.99, "DD-r²SCAN": 4.14, "HISS": 3.65, "r²SCAN": 2.25}]}, {"quantity": "the mean of the two charges' relaxation energies, in eV", "methods_and_checks": ["DFT, in supercells of 120 to 224 sites, with the screened hybrid HSE06, r²SCAN with 1/ε∞ of exact exchange (DD-r²SCAN), the middle-range hybrid HISS and plain r²SCAN. Each has its own band edges and its own curves, along the line between the two charges' minima. A small v is a vacancy. These missed their lab check: 20 in HSE06, mostly in GaN, were too large by 0.17 eV on average (53% of their mean), as an offset and not a factor, though changes within a host were good to 28%."], "members": [{"member": "P_O in wurtzite ZnO", "note": "+4 is never the stable charge. Its own record has further notes. In P_O(+4), P has left its site. In P_O(+3), P has left its site.", "HSE06": 1.08, "HISS": 1.25, "r²SCAN": 0.9}, {"member": "P_O in bixbyite In₂O₃", "note": "+4 is never the stable charge. Its own record has further notes. In P_O(+4), P has left its site. In P_O(+3), P has left its site.", "HSE06": 0.94, "DD-r²SCAN": 1.03, "HISS": 1.14}, {"member": "P_O in rutile SnO₂", "note": "+4 is never the stable charge. Its own record has further notes. In P_O(+4), P has left its site. In P_O(+3), P has left its site. HSE06's, DD-r²SCAN's and HISS's rest on an extended curve.", "DD-r²SCAN": 0.64, "HISS": 0.75}, {"member": "P_O in crystalline InGaZnO₄, with Ga and Zn ordered in rows", "note": "It lies on site 4 of O's 4 kinds (3 In and 1 Zn at a mean 2.12 Å in the crystal). +4 is never the stable charge. +3 is never the stable charge. Its own record has further notes. In P_O(+4), P has left its site. In P_O(+3), P has left its site. HSE06's and r²SCAN's rest on an extended curve.", "HSE06": 1.13, "DD-r²SCAN": 1.22, "HISS": 1.31, "r²SCAN": 1.02}, {"member": "P_O in β-Ga₂O₃", "note": "It lies on site 2 of O's 3 kinds (4 Ga at a mean 2.01 Å in the crystal). +4 is never the stable charge. Its own record has further notes. In P_O(+4), P has left its site. In P_O(+3), P has left its site.", "HSE06": 1.6, "DD-r²SCAN": 1.68, "HISS": 1.74, "r²SCAN": 1.46}, {"member": "P_N in wurtzite AlN", "note": "Its own record has further notes. In P_N(+4), P has left its site. r²SCAN's rests on an extended curve.", "HSE06": 1.97, "DD-r²SCAN": 2.08, "HISS": 2.23}, {"member": "P_O in monoclinic HfO₂", "note": "It lies on site 1 of O's 2 kinds (4 Hf at a mean 2.20 Å in the crystal). +4 is never the stable charge. Its own record has further notes. In P_O(+4), P has left its site. In P_O(+3), P has left its site.", "HSE06": 0.96, "DD-r²SCAN": 0.99, "HISS": 1.04, "r²SCAN": 0.88}, {"member": "P_O in rock-salt MgO", "note": "+4 is never the stable charge. Its own record has further notes. In P_O(+4), P has left its site. In P_O(+3), P has left its site.", "HSE06": 1.26, "DD-r²SCAN": 1.34, "HISS": 1.35, "r²SCAN": 1.2}, {"member": "P_O in α-Al₂O₃", "note": "Its own record has further notes. In P_O(+4), P has left its site. In P_O(+3), P has left its site.", "HSE06": 1.7, "DD-r²SCAN": 1.84, "HISS": 1.85, "r²SCAN": 1.68}]}, {"quantity": "the classical barrier to capturing an electron, in eV, where the level is in the gap and the curves give one under 2.5", "methods_and_checks": ["DFT, in supercells of 120 to 224 sites, with the screened hybrid HSE06, r²SCAN with 1/ε∞ of exact exchange (DD-r²SCAN), the middle-range hybrid HISS and plain r²SCAN. Each has its own band edges and its own curves, along the line between the two charges' minima. A small v is a vacancy. These missed their lab check: half of 16 in HSE06 were 0.12 to 2.3 eV where the measured activation energy is under 0.09, so a high one doesn't show that the real capture is slow."], "members": [{"member": "P_O in wurtzite ZnO", "note": "+4 is never the stable charge. Its own record has further notes. In P_O(+4), P has left its site. In P_O(+3), P has left its site. HSE06's, DD-r²SCAN's and HISS's rest on an extended curve."}, {"member": "P_O in bixbyite In₂O₃", "note": "+4 is never the stable charge. Its own record has further notes. In P_O(+4), P has left its site. In P_O(+3), P has left its site. HSE06's, DD-r²SCAN's and HISS's rest on an extended curve."}, {"member": "P_O in rutile SnO₂", "note": "+4 is never the stable charge. Its own record has further notes. In P_O(+4), P has left its site. In P_O(+3), P has left its site. HSE06's, DD-r²SCAN's and HISS's rest on an extended curve.", "HSE06": 0.0, "DD-r²SCAN": 0.04, "HISS": 0.01}, {"member": "P_O in crystalline InGaZnO₄, with Ga and Zn ordered in rows", "note": "It lies on site 4 of O's 4 kinds (3 In and 1 Zn at a mean 2.12 Å in the crystal). +4 is never the stable charge. +3 is never the stable charge. Its own record has further notes. In P_O(+4), P has left its site. In P_O(+3), P has left its site. HSE06's, DD-r²SCAN's, HISS's and r²SCAN's rest on an extended curve.", "HSE06": 0.01, "HISS": 0.06, "r²SCAN": 0.0}, {"member": "P_O in β-Ga₂O₃", "note": "It lies on site 2 of O's 3 kinds (4 Ga at a mean 2.01 Å in the crystal). +4 is never the stable charge. Its own record has further notes. In P_O(+4), P has left its site. In P_O(+3), P has left its site. r²SCAN's rests on an extended curve."}, {"member": "P_N in wurtzite AlN", "note": "Its own record has further notes. In P_N(+4), P has left its site. HSE06's is not found, as too few points count."}, {"member": "P_O in monoclinic HfO₂", "note": "It lies on site 1 of O's 2 kinds (4 Hf at a mean 2.20 Å in the crystal). +4 is never the stable charge. Its own record has further notes. In P_O(+4), P has left its site. In P_O(+3), P has left its site. HSE06's is over 2.5."}, {"member": "P_O in rock-salt MgO", "note": "+4 is never the stable charge. Its own record has further notes. In P_O(+4), P has left its site. In P_O(+3), P has left its site. HSE06's is over 2.5."}, {"member": "P_O in α-Al₂O₃", "note": "Its own record has further notes. In P_O(+4), P has left its site. In P_O(+3), P has left its site. HSE06's is over 2.5."}]}, {"quantity": "the classical barrier to capturing a hole, in eV, where the level is in the gap and the curves give one under 2.5", "methods_and_checks": ["DFT, in supercells of 120 to 224 sites, with the screened hybrid HSE06, r²SCAN with 1/ε∞ of exact exchange (DD-r²SCAN), the middle-range hybrid HISS and plain r²SCAN. Each has its own band edges and its own curves, along the line between the two charges' minima. A small v is a vacancy. These missed their lab check: half of 16 in HSE06 were 0.12 to 2.3 eV where the measured activation energy is under 0.09, so a high one doesn't show that the real capture is slow."], "members": [{"member": "P_O in wurtzite ZnO", "note": "+4 is never the stable charge. Its own record has further notes. In P_O(+4), P has left its site. In P_O(+3), P has left its site.", "HSE06": 0.02, "DD-r²SCAN": 0.02, "HISS": 0.0}, {"member": "P_O in bixbyite In₂O₃", "note": "+4 is never the stable charge. Its own record has further notes. In P_O(+4), P has left its site. In P_O(+3), P has left its site.", "HSE06": 0.04, "DD-r²SCAN": 0.27, "HISS": 0.21}, {"member": "P_O in rutile SnO₂", "note": "+4 is never the stable charge. Its own record has further notes. In P_O(+4), P has left its site. In P_O(+3), P has left its site."}, {"member": "P_O in crystalline InGaZnO₄, with Ga and Zn ordered in rows", "note": "It lies on site 4 of O's 4 kinds (3 In and 1 Zn at a mean 2.12 Å in the crystal). +4 is never the stable charge. +3 is never the stable charge. Its own record has further notes. In P_O(+4), P has left its site. In P_O(+3), P has left its site.", "r²SCAN": 0.02}, {"member": "P_O in β-Ga₂O₃", "note": "It lies on site 2 of O's 3 kinds (4 Ga at a mean 2.01 Å in the crystal). +4 is never the stable charge. Its own record has further notes. In P_O(+4), P has left its site. In P_O(+3), P has left its site.", "HSE06": 0.03, "r²SCAN": 0.07}, {"member": "P_N in wurtzite AlN", "note": "Its own record has further notes. In P_N(+4), P has left its site."}, {"member": "P_O in monoclinic HfO₂", "note": "It lies on site 1 of O's 2 kinds (4 Hf at a mean 2.20 Å in the crystal). +4 is never the stable charge. Its own record has further notes. In P_O(+4), P has left its site. In P_O(+3), P has left its site.", "r²SCAN": 0.01}, {"member": "P_O in rock-salt MgO", "note": "+4 is never the stable charge. Its own record has further notes. In P_O(+4), P has left its site. In P_O(+3), P has left its site.", "HSE06": 0.0, "DD-r²SCAN": 0.24, "HISS": 0.06, "r²SCAN": 0.1}, {"member": "P_O in α-Al₂O₃", "note": "Its own record has further notes. In P_O(+4), P has left its site. In P_O(+3), P has left its site.", "r²SCAN": 0.08}]}]}